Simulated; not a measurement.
{"material": "amorphous SiO₂/largely crystalline HfO₂ with an oxide layer of 75% Ta and 25% Nb", "family": "dipole layers between amorphous silica and largely crystalline hafnia", "design": {"dopant": "Ta", "codopant": "Nb", "share": 25}, "added_cations_1e14_per_cm2": {"Nb": 1.81, "Ta": 5.44}, "method": "Learned potentials made this structure. NEP89 quenched the two films, and PET-MAD relaxed them, and then, with every mass set to 25 u, melted the middle of the stack at 5000 K, held it at 3200 K for 4.5 ps, cooled it to 1400 K in 9 ps and then to 100 K, and relaxed it. r²SCAN at 500 eV (PAW, Γ point, dipole correction) then relaxed it for up to 12 steps, towards 0.12 eV/Å. Atoms tagged 0 stayed where the potentials put them, and those tagged 2 moved as one body. The undoped stacks' and crystalline oxides' values were calculated beforehand in the DFT code, with the same PAW files. A threshold shift is the vacuum step of a blank, which is the same stack with a layer of HfO₂, less this stack's.", "check_against_measurements": "This method missed its check: for six elements, differences between mean shifts were 0.32 V off, where 0.25 was allowed and predicting no change gives 0.44. That supports a large change's direction, and not its size. The other quantities are unchecked. No measured shift was compared for Nb.", "limits": "There is no silicon channel, gate metal or fixed charge, and the layer was put at the interface by hand. The potentials have no explicit long-range electrostatics. PET-MAD's energies favour large dipoles more than r²SCAN's do, so it probably exaggerates differences between layers. The slab's free faces can set its gap. The melt's height is fixed by an assumed volume for each oxide, which the added thickness mostly repeats.", "note": "This is one small glass. Its step scatters from glass to glass by 0.6 to 1.2 V, depending on the layer, so only the mean of many is a prediction. A state's shares are as the DFT code divides it among the atoms, and another division would give other shares.", "zero_of_the_shifts": "The blank only adds HfO₂ to HfO₂, which should shift nothing, yet its vacuum step lies 0.26 ± 0.05 V from that of the stack with no layer, for an unknown cause. So the zero of these shifts is unsure by about that much, and those from the blank were mostly more negative than the measured ones. This layer's mean shift is negative from the blank and positive from the stack with no layer, so the calculation doesn't show which way it moves a threshold.", "threshold_shift_of_all_cells_V": {"mean": -0.196, "standard_error": 0.076, "cells": 127, "mean_from_the_stack_with_no_layer": 0.067}, "r2SCAN": {"vacuum_step_hafnia_less_silica_eV": -0.643, "slab_gap_eV": 3.259, "highest_filled_state_shares": {"O": 0.95, "Si": 0.0, "Hf": 0.04, "Ta": 0.01, "Nb": 0.0}, "lowest_empty_state_shares": {"O": 0.31, "Si": 0.0, "Hf": 0.02, "Ta": 0.07, "Nb": 0.59}, "threshold_shift_V": -0.722, "largest_force_left_eV_per_angstrom": 0.244, "dopants": {"Nb": {"effective_coordination_number": 4.99, "oxygen_bond_angstrom": 1.949, "share_of_its_oxygens_on_Si": 0.08, "share_of_its_oxygens_on_Hf": 0.67}, "Ta": {"effective_coordination_number": 4.9, "oxygen_bond_angstrom": 1.924, "share_of_its_oxygens_on_Si": 0.3, "share_of_its_oxygens_on_Hf": 0.48}}, "Si_O_Si_bridges": 43, "oxygens_on_one_Si": 10, "O_O_bonds": 0}, "structure_from_the_learned_potentials": {"cell_angstrom": [10.5, 10.5, 30.0], "elements": "O O O O O Si Si O Si Si Si Si O O O O O O Si O O O Si O Si Si O Si Si O O O O O O Si O O O O Si O O O O Si Si Si O O O Si Si Si O O O O O O O Si O O O Si O O Si Si O O Hf O O O Hf Hf O O O O Hf O O Hf O O Hf O Hf O O O Hf O O O O O Hf Hf O O O O O O O Hf O O O O O O O Hf Hf Hf Hf O O O O O Hf O O Hf Hf O O Hf Hf O O Hf Hf O Hf Hf O O O O O O O O O Ta O O O O O Ta Nb O O O O O O Ta O Ta Ta Nb O Ta", "tags": "0001110111010010110000111011001110100011000101001010110000100111100011111221121121211121112222111222211222222112111211222111222222121121121112211111111111111111111111111111", "positions_angstrom": [[0.65, 7.372, 8.711], [7.923, 1.244, 8.94], [8.606, 9.774, 5.927], [6.564, 6.286, 20.941], [3.185, 10.071, 10.679], [8.192, 6.409, 9.918], [7.054, 9.508, 6.37], [6.855, 5.514, 14.891], [8.191, 2.807, 9.299], [6.879, 5.807, 13.313], [3.577, 5.791, 7.302], [4.825, 8.223, 13.409], [9.646, 9.429, 8.235], [1.666, 3.479, 5.375], [8.923, 7.829, 10.231], [0.365, 2.667, 7.473], [10.271, 4.443, 12.269], [1.505, 4.099, 10.344], [6.63, 6.561, 7.105], [2.725, 1.775, 6.996], [2.504, 6.864, 6.703], [7.392, 6.573, 8.55], [0.805, 3.966, 17.589], [5.052, 8.576, 14.965], [6.069, 4.49, 10.948], [6.426, 0.661, 8.677], [5.621, 0.354, 10.043], [10.39, 4.214, 10.653], [10.016, 9.482, 6.666], [9.395, 3.806, 5.602], [9.59, 2.885, 10.143], [9.457, 5.376, 9.962], [1.259, 1.013, 11.644], [0.58, 0.2, 6.484], [7.237, 1.599, 13.804], [1.262, 1.297, 7.486], [8.175, 3.65, 7.915], [7.003, 2.709, 5.676], [6.909, 3.33, 10.185], [5.178, 9.442, 12.35], [0.353, 3.848, 6.326], [1.536, 0.612, 8.915], [5.041, 6.431, 7.394], [1.58, 4.684, 16.297], [3.737, 4.37, 6.556], [2.373, 6.554, 12.887], [5.783, 1.675, 5.985], [3.136, 2.977, 5.991], [6.316, 4.416, 12.566], [4.432, 2.27, 5.258], [6.829, 8.528, 17.162], [7.929, 3.869, 6.329], [2.933, 4.965, 10.266], [1.647, 0.014, 10.414], [6.676, 9.743, 7.942], [6.801, 7.912, 6.2], [5.627, 1.62, 7.62], [6.175, 0.134, 5.543], [3.247, 7.889, 13.161], [0.434, 5.36, 6.943], [0.163, 8.031, 6.25], [10.19, 8.477, 9.435], [0.601, 9.282, 10.498], [5.825, 7.002, 13.011], [2.788, 6.101, 11.385], [0.928, 6.899, 7.156], [2.892, 5.455, 8.733], [7.207, 5.324, 6.218], [4.622, 0.024, 11.268], [10.004, 5.791, 13.171], [4.478, 4.372, 10.53], [0.741, 6.822, 12.815], [8.578, 9.535, 17.017], [1.409, 0.138, 22.729], [10.153, 8.244, 24.739], [2.938, 4.092, 20.993], [6.445, 7.599, 18.974], [3.156, 1.555, 23.213], [3.146, 9.909, 17.018], [10.133, 1.259, 20.996], [6.658, 0.185, 24.684], [1.893, 1.272, 18.888], [10.154, 6.804, 23.216], [7.897, 1.124, 18.816], [7.672, 3.737, 19.897], [8.574, 5.332, 20.615], [4.905, 7.918, 22.925], [3.122, 9.337, 20.362], [1.356, 0.087, 20.532], [8.039, 3.322, 15.919], [4.906, 9.391, 24.314], [8.416, 5.39, 22.73], [3.155, 0.186, 24.685], [8.402, 7.916, 22.928], [3.269, 2.629, 19.595], [3.11, 1.332, 21.123], [4.922, 3.405, 14.585], [6.652, 8.244, 24.742], [4.905, 2.669, 22.922], [6.657, 5.434, 24.685], [4.906, 4.141, 24.313], [1.62, 0.891, 16.866], [1.11, 9.335, 18.766], [10.158, 5.435, 24.689], [3.156, 5.436, 24.687], [3.156, 8.246, 24.74], [8.416, 0.138, 22.73], [1.408, 5.388, 22.73], [10.158, 0.184, 24.687], [10.254, 7.948, 19.599], [4.859, 1.265, 19.143], [8.406, 2.667, 22.927], [10.206, 5.209, 17.709], [8.497, 6.893, 19.339], [3.049, 6.546, 21.205], [1.405, 7.916, 22.929], [6.723, 5.774, 17.754], [2.924, 8.337, 18.496], [3.154, 6.806, 23.214], [6.653, 6.805, 23.216], [1.406, 9.391, 24.315], [4.925, 9.149, 18.53], [5.011, 3.758, 19.654], [10.348, 4.283, 20.533], [4.91, 0.142, 22.729], [10.157, 2.994, 24.737], [8.406, 9.39, 24.315], [6.654, 2.995, 24.738], [1.408, 2.667, 22.925], [1.408, 4.14, 24.314], [8.477, 0.095, 20.568], [3.158, 2.994, 24.739], [1.591, 0.436, 14.752], [4.672, 5.465, 20.639], [6.655, 1.557, 23.214], [1.458, 6.764, 19.299], [10.284, 6.604, 21.171], [8.409, 4.14, 24.314], [4.956, 10.273, 20.499], [6.662, 1.265, 21.057], [5.222, 9.79, 16.49], [10.157, 1.553, 23.213], [4.907, 5.391, 22.728], [6.674, 9.161, 20.425], [7.217, 0.341, 16.111], [2.778, 5.489, 14.043], [9.821, 0.438, 16.226], [2.868, 2.419, 16.394], [4.551, 6.795, 19.099], [10.174, 5.644, 14.764], [8.931, 9.4, 18.907], [1.107, 1.593, 13.456], [9.592, 7.857, 16.535], [4.521, 1.416, 12.139], [6.16, 2.919, 17.433], [9.86, 1.992, 13.962], [10.226, 9.277, 21.027], [1.432, 5.294, 20.612], [8.492, 1.694, 15.348], [4.404, 4.934, 16.44], [8.441, 6.204, 12.9], [6.88, 5.902, 10.744], [2.257, 2.974, 13.784], [1.856, 4.075, 18.834], [4.763, 0.702, 15.04], [6.285, 4.605, 16.474], [0.3, 2.532, 17.174], [3.132, 4.022, 15.314], [0.313, 6.456, 16.375], [6.596, 2.402, 19.191], [1.851, 7.367, 16.797], [5.393, 1.815, 13.788]]}, "structure_after_r2SCAN": {"cell_angstrom": [10.5, 10.5, 30.0], "elements": "O O O O O Si Si O Si Si Si Si O O O O O O Si O O O Si O Si Si O Si Si O O O O O O Si O O O O Si O O O O Si Si Si O O O Si Si Si O O O O O O O Si O O O Si O O Si Si O O Hf O O O Hf Hf O O O O Hf O O Hf O O Hf O Hf O O O Hf O O O O O Hf Hf O O O O O O O Hf O O O O O O O Hf Hf Hf Hf O O O O O Hf O O Hf Hf O O Hf Hf O O Hf Hf O Hf Hf O O O O O O O O O Ta O O O O O Ta Nb O O O O O O Ta O Ta Ta Nb O Ta", "tags": "0001110111010010110000111011001110100011000101001010110000100111100011111221121121211121112222111222211222222112111211222111222222121121121112211111111111111111111111111111", "positions_angstrom": [[0.65, 7.372, 8.711], [7.923, 1.244, 8.94], [8.606, 9.774, 5.927], [5.929, 6.362, 20.723], [3.127, 10.192, 10.73], [8.149, 6.434, 9.941], [7.054, 9.508, 6.37], [6.658, 5.591, 14.88], [8.163, 2.817, 9.308], [6.747, 5.836, 13.302], [3.577, 5.791, 7.302], [4.68, 8.238, 13.305], [9.646, 9.429, 8.235], [1.666, 3.479, 5.375], [8.895, 7.853, 10.23], [0.365, 2.667, 7.473], [10.188, 4.488, 12.338], [1.435, 4.14, 10.365], [6.63, 6.561, 7.105], [2.725, 1.775, 6.996], [2.504, 6.864, 6.703], [7.392, 6.573, 8.55], [0.15, 3.791, 17.34], [4.859, 8.647, 14.845], [6.013, 4.492, 10.93], [6.426, 0.661, 8.677], [5.596, 0.352, 10.016], [10.329, 4.256, 10.714], [10.016, 9.482, 6.666], [9.395, 3.806, 5.602], [9.536, 2.926, 10.187], [9.412, 5.411, 10.006], [1.072, 1.101, 11.538], [0.58, 0.2, 6.484], [7.149, 1.749, 13.841], [1.262, 1.297, 7.486], [8.175, 3.65, 7.915], [7.003, 2.709, 5.676], [6.864, 3.338, 10.167], [5.099, 9.445, 12.275], [0.353, 3.848, 6.326], [1.536, 0.612, 8.915], [5.041, 6.431, 7.394], [1.188, 4.581, 16.272], [3.737, 4.37, 6.556], [2.218, 6.574, 12.848], [5.783, 1.675, 5.985], [3.136, 2.977, 5.991], [6.22, 4.415, 12.557], [4.432, 2.27, 5.258], [6.444, 8.54, 16.993], [7.929, 3.869, 6.329], [2.887, 4.967, 10.27], [1.587, 0.051, 10.421], [6.676, 9.743, 7.942], [6.801, 7.912, 6.2], [5.627, 1.62, 7.62], [6.175, 0.134, 5.543], [3.104, 7.905, 13.092], [0.434, 5.36, 6.943], [0.163, 8.031, 6.25], [10.182, 8.473, 9.438], [0.601, 9.273, 10.495], [5.688, 7.014, 12.939], [2.754, 6.094, 11.388], [0.928, 6.899, 7.156], [2.892, 5.455, 8.733], [7.207, 5.324, 6.218], [4.596, 0.097, 11.258], [9.892, 5.896, 13.18], [4.428, 4.359, 10.515], [0.604, 6.876, 12.658], [8.27, 9.389, 16.774], [0.798, 0.15, 22.486], [9.542, 8.255, 24.496], [2.32, 4.09, 20.723], [5.933, 7.627, 18.828], [2.545, 1.567, 22.97], [2.806, 9.874, 16.787], [9.614, 1.278, 20.787], [6.047, 0.197, 24.441], [1.324, 1.173, 18.615], [9.543, 6.815, 22.973], [7.48, 1.378, 18.742], [6.907, 3.838, 19.906], [7.95, 5.391, 20.417], [4.294, 7.93, 22.683], [2.657, 9.357, 20.182], [0.82, 0.035, 20.31], [7.709, 3.355, 15.93], [4.295, 9.403, 24.071], [7.806, 5.401, 22.487], [2.544, 0.197, 24.443], [7.791, 7.927, 22.685], [2.669, 2.598, 19.326], [2.509, 1.356, 20.876], [4.728, 3.545, 14.634], [6.041, 8.256, 24.499], [4.294, 2.681, 22.679], [6.046, 5.446, 24.442], [4.295, 4.152, 24.07], [1.236, 0.7, 16.635], [0.716, 9.212, 18.586], [9.547, 5.446, 24.446], [2.545, 5.448, 24.444], [2.545, 8.257, 24.497], [7.806, 0.15, 22.487], [0.797, 5.4, 22.487], [9.547, 0.195, 24.444], [9.701, 7.956, 19.283], [4.322, 1.268, 18.908], [7.795, 2.678, 22.684], [9.573, 4.978, 17.432], [7.904, 6.999, 19.188], [2.358, 6.547, 20.886], [0.794, 7.928, 22.686], [6.243, 5.757, 17.705], [2.574, 8.338, 18.298], [2.543, 6.818, 22.972], [6.042, 6.817, 22.973], [0.795, 9.402, 24.072], [4.517, 9.192, 18.364], [4.347, 3.794, 19.365], [9.659, 4.252, 20.443], [4.299, 0.154, 22.486], [9.547, 3.006, 24.494], [7.795, 9.401, 24.072], [6.043, 3.007, 24.496], [0.798, 2.678, 22.682], [0.797, 4.152, 24.071], [7.968, 0.158, 20.352], [2.547, 3.006, 24.496], [1.424, 0.409, 14.513], [4.032, 5.475, 20.394], [6.044, 1.568, 22.971], [0.71, 6.503, 18.793], [9.751, 6.638, 20.891], [7.798, 4.152, 24.071], [4.458, 10.304, 20.321], [6.037, 1.288, 20.846], [4.91, 9.854, 16.356], [9.546, 1.565, 22.97], [4.296, 5.403, 22.485], [6.192, 9.215, 20.248], [7.118, 0.44, 16.06], [2.479, 5.503, 14.034], [9.718, 0.132, 16.074], [2.458, 2.386, 16.34], [4.001, 6.834, 18.873], [10.058, 5.98, 14.776], [8.457, 9.577, 18.654], [0.929, 1.673, 13.347], [9.432, 7.738, 16.952], [4.58, 1.504, 12.089], [5.701, 2.92, 17.261], [9.722, 2.066, 13.965], [9.675, 9.289, 20.75], [0.762, 5.208, 20.352], [8.433, 1.791, 15.456], [4.01, 4.996, 16.412], [8.309, 6.233, 12.899], [6.822, 5.908, 10.736], [2.199, 2.956, 13.689], [1.055, 3.809, 18.693], [4.672, 0.827, 14.95], [5.914, 4.61, 16.369], [-0.318, 2.401, 16.706], [2.823, 4.011, 15.308], [0.182, 6.397, 16.539], [6.015, 2.446, 19.062], [1.769, 7.337, 16.611], [5.342, 2.009, 13.767]]}, "run_times": ["melt and quench of 2 cells with the learned potential PET-MAD, 64 runs (172 atoms): 3,466 to 6,627 s each on 4 vCPUs (AMD EPYC, Intel Xeon).", "r²SCAN relaxation, 128 runs (172 atoms): 137 to 808 s each on 16 vCPUs (AMD EPYC, Intel Xeon).", "HSE06 single point, 4 runs (172 atoms): 474 to 618 s each on 16 vCPUs (AMD EPYC)."]}